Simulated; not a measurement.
{"formula": "C2H6NO4RbS2", "space_group": "P2_1/c", "property": "effective masses", "method": {"name": "r²SCAN+rVV10 without spin–orbit coupling or phonons, as the bare bands' conductivity masses, averaged over each edge's carriers at 300 K", "program": "The DFT code and BoltzTraP2 26.3.1", "known_error": "We have no test on bands as narrow as its holes', whose masses depend strongly on the functional, and whose real carriers often hop as small polarons, while in our tests the electrons' masses of 12 semiconductors were 8% off HSE06's."}, "notes": ["A carrier's mass is the harmonic mean over directions.", "The distance to the next band is the least at one k-point, among the states within 0.1 eV of the edge.", "A density-of-states mass gives the effective density of states at 300 K, and can lie under the conductivity mass where a band isn't parabolic.", "Values are capped at 50 mₑ. A heavier mass is only rough, and the interpolation's noise can make it far too light.", "Coordinates of k are in the reciprocal axes of the conventional cell.", "The remaining notes are on the crystal's structure and ground state.", "The gap in r²SCAN+rVV10 is typically 20 to 30% too narrow, by our tests."], "structure": {"cell": {"a": 7.691, "b": 8.441, "c": 12.204, "beta": 107.55}, "sites": [["Rb", "4e", 0.0694, 0.0283, 0.2935], ["C", "4e", 0.3036, 0.5812, 0.5218], ["C", "4e", 0.4104, 0.1534, 0.6081], ["O", "4e", 0.0083, 0.7262, 0.4055], ["O", "4e", 0.0641, 0.6921, 0.6132], ["O", "4e", 0.3205, 0.5441, 0.247], ["O", "4e", 0.4414, 0.1251, 0.3362], ["N", "4e", 0.2341, 0.6028, 0.0319], ["H", "4e", 0.2324, 0.0321, 0.0125], ["H", "4e", 0.2835, 0.2153, 0.6017], ["H", "4e", 0.3546, 0.6011, 0.4488], ["H", "4e", 0.4137, 0.5867, 0.6026], ["H", "4e", 0.4412, 0.1538, 0.5266], ["H", "4e", 0.5214, 0.2048, 0.6767], ["S", "4e", 0.1398, 0.7286, 0.5199], ["S", "4e", 0.3849, 0.5439, 0.1463]], "relaxed_in": "r²SCAN+rVV10", "starting_structure": "a measured one from the Crystallography Open Database"}, "values": {"electron_mass_mₑ": 0.61, "electron_masses_by_direction_mₑ": {"at 10° from the normal to the ab plane": 0.55, "at 10° from a": 0.58, "along b": 0.72}, "electron_density_of_states_mass_mₑ": 0.6, "effective_density_of_conduction_states_at_300_K_per_cm3": 1.2e+19, "conduction_bottom_at": "Γ", "distance_to_the_next_conduction_band_eV": 0.53, "hole_mass_mₑ": 25, "hole_masses_by_direction_mₑ": {"along a": 9.0, "along b": "over 50", "normal to the ab plane": "over 50"}, "hole_density_of_states_mass_mₑ": 18, "effective_density_of_valence_states_at_300_K_per_cm3": 1.9e+21, "valence_top_at": "zone-boundary point k = (0.5, 0.5, −0.5)", "distance_to_the_next_valence_band_eV": 0.0}, "ground_state": {"method": "r²SCAN+rVV10", "program": "dft", "energy_above_hull_meV_per_atom": 210, "magnetic_order": "none"}, "notes_on_the_results": {"notes": ["Holes, whose edge lies at the zone-boundary point k = (0.5, 0.5, −0.5): 9.03 mₑ along a, 94 along b and 940 normal to the ab plane, with a harmonic mean of 24.5. Their density-of-states mass, with all bands and valleys, is 17.8 mₑ. Two bands meet at the edge, to within 5 meV."]}, "run_times": {"this_property": ["r²SCAN+rVV10 single point with band energies, 5 runs (64 atoms, 12 k-points): from 19 s (bands at 28 k-points) to 3.1 min (bands at 320 k-points) on 16 vCPUs (AMD EPYC), summing to 6.4 min.", "BoltzTraP2, band interpolation and Boltzmann transport (64 atoms, 6 bands, 307 irreducible k-points): 3 s on 4 vCPUs (Intel Xeon).", "Together these used 1.7 vCPU-hours."]}}